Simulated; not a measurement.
{"formula": "Rb2KReO4", "space_group": "I-4", "property": "relaxed structure and formation energy", "method": {"name": "r²SCAN", "program": "dft", "known_error": "On oxides and halides in our tests, it missed measured formation enthalpies by 0.07 eV per atom and volumes by 1% on average. Its competing phases and elements may have used any of our builds. Put on one zero, their energies agreed within 0.13 meV per atom in nine of ten, but about one magnetic run in fifty ended in another state."}, "notes": ["A learned potential took the relaxation's first steps, and DFT finished it. No distortion of lower symmetry was looked for, except any that an order of spins or orbitals brings, so the crystal may be unstable against one.", "The values with spin–orbit coupling rest on a further run, with no atom moved. All the others leave it out.", "The hull is built from a list of measured and predicted phases of these elements, in the same method. Most of those were relaxed by a learned potential and then loosely by DFT, which in a few left the potential's cell as it was.", "In our tests the cohesive energies of 22 transition metals missed by 0.4 eV per atom on average, and a compound carries its elements' errors in proportion.", "A label such as Rb1 counts that element's sites, in the structure's order.", "The formation energy is relative to bcc Rb, bcc K, hcp Re and O₂ molecules.", "Our list of phases has no other structure of this formula, so none was compared.", "The gap in r²SCAN is typically 20 to 30% too narrow, by our tests."], "structure": {"cell": {"a": 6.422, "c": 7.787}, "sites": [["Rb", "2a", 0, 0, 0], ["Rb", "2c", 0, 0.5, 0.25], ["K", "2b", 0, 0, 0.5], ["Re", "2d", 0, 0.5, 0.75], ["O", "8g", 0.182, 0.2948, 0.6923]], "relaxed_in": "r²SCAN", "before_relaxation": {"source": "a calculated one from the Alexandria database", "space_group": "I-4", "cell": {"a": 6.491, "c": 8.066}, "sites": [["Rb", "2a", 0, 0, 0], ["Rb", "2c", 0, 0.5, 0.25], ["K", "2b", 0, 0, 0.5], ["Re", "2d", 0, 0.5, 0.75], ["O", "8g", 0.1812, 0.2942, 0.6916]]}}, "values": {"formation_energy_eV_per_atom": -1.819, "energy_above_hull_meV_per_atom": 10, "cohesive_energy_eV_per_atom": 4.48, "band_gap_eV": 2.3, "gap_is_direct": false, "least_direct_gap_eV": 2.37, "density_g_per_cm3": 4.76, "volume_Å3_per_atom": 20.07, "magnetic_order": "none", "formation_energy_with_spin_orbit_eV_per_atom": -1.813, "band_gap_with_spin_orbit_eV": 2.25, "least_direct_gap_with_spin_orbit_eV": 2.37, "dimensions_of_bonding": 3, "is_polar": false, "nearest_neighbours_Å": {"Re–O": 1.82, "K–O": 2.68, "Rb–O": 2.82}, "neighbours": {"Rb1": "8 O (4 at 2.85 and 4 at 3.27 Å)", "Rb2": "4 O at 2.82 Å [RbO₄, with angles of 91 and 162°]", "K": "8 O (4 at 2.68 and 4 at 3.41 Å)", "Re": "4 O at 1.82 Å [ReO₄, with angles of 93 and 151°]", "O": "1 Re at 1.82 Å, 2 K at 2.68 and 3.41 Å and 3 Rb (1 at 2.82, 1 at 2.85 and 1 at 3.27 Å)"}, "shortest_distances_of_other_pairs_Å": {"Rb–Rb": 3.75, "Rb–K": 3.75, "Rb–Re": 3.75, "K–Re": 3.75}, "lowest_mixture_of_other_formulas": [{"formula": "Rb3ReO4", "space_group": "Pnma", "share_of_atoms": 0.667, "formation_energy_eV_per_atom": -1.821, "structure_is_by_analogy": true}, {"formula": "K2ReO3", "space_group": "P6_3/mcm", "share_of_atoms": 0.167, "formation_energy_eV_per_atom": -1.848, "structure_is_by_analogy": true}, {"formula": "K5ReO6", "space_group": "C2/m", "share_of_atoms": 0.167, "formation_energy_eV_per_atom": -1.845, "structure_is_by_analogy": true}], "energy_above_that_mixture_meV_per_atom": 10}, "notes_on_the_results": {"notes": ["No moments survive from a start with parallel spins.", "The band gap is indirect, from the zone-boundary point k = (0.5, 0.5, 0.5) to the zone-boundary point k = (0, 0, 1). The least direct gap lies at the zone-boundary point k = (0.5, 0, 0.5). Here k is in the reciprocal axes of the conventional cell."]}, "run_times": {"relaxation_and_ground_state": ["The learned potential PET-MAD, first guess at the structure, which DFT may not use (8 atoms): 15 s on 4 vCPUs (Intel Xeon).", "r²SCAN single point, 3 runs (8 atoms): from 5 s (45 k-points) to 15 s (256 k-points) on 4 vCPUs, summing to 27 s.", "r²SCAN relaxation (8 atoms, 4×4×4 k-mesh, 6 steps): 14 s on 4 vCPUs (Intel Xeon).", "r²SCAN single point with band energies, 3 runs (8 atoms, 4×4×4 k-mesh): from 8 s (bands at 15 k-points) to 16 s (bands at 75 k-points) on 4 vCPUs, summing to 35 s.", "r²SCAN+SOC single point with band energies (8 atoms, 45 k-points, bands at 9 k-points): 11 s on 4 vCPUs (AMD EPYC).", "Together these used 6.8 vCPU-minutes."]}}